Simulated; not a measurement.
{"material": "amorphous Al₄₈Ge₄₀Zr₁₂ oxide", "nominal_atomic_percent": {"Al": 17.39, "Ge": 14.49, "O": 63.77, "Zr": 4.35}, "how_its_cells_were_made": "The learned potential PET-MAD-S 1.6 cooled 6 melts of about 101 atoms (starting temperature 3200 to 3600 K) at 70 to 79 K/ps, with its pressure corrected to DFT's, to 45% of their starting temperature, and then to 300 K in a few ps. VASP, in r²SCAN+rVV10 without spin, then relaxed each glass's atoms and volume at 0 K. Springs kept the hot anions from pairing. So fast a quench leaves more disorder than a real glass has, and the composition may really crystallise or unmix.", "cell": "Number 5 of 6. One cell's values scatter about the glass's.", "atoms_in_the_cell": {"Al": 18, "Ge": 15, "O": 65, "Zr": 4}, "structure": {"method": "A learned potential's quench, last relaxed in r²SCAN+rVV10 by our DFT code.", "cubic_cell_side_angstrom": 10.722, "positions_angstrom": {"Al": [[9.46, 1.56, 3.26], [6.02, 2.33, 4.36], [10.07, 6.26, 5.33], [3.58, 8.98, 0.28], [10.7, 6.75, 9.93], [4.05, 6.93, 5.87], [8.2, 4.98, 9.21], [8.53, 0.88, 7.96], [7.21, 0.66, 1.95], [3.08, 3.97, 6.68], [2.27, 5.67, 4.09], [7.69, 0.28, 4.99], [6.78, 7.82, 5.93], [4.61, 6.33, 2.0], [0.39, 10.47, 4.21], [5.98, 5.1, 7.37], [1.2, 0.15, 1.6], [9.2, 9.12, 0.52]], "Ge": [[2.21, 0.85, 6.75], [7.05, 5.41, 4.01], [8.75, 6.15, 1.29], [2.16, 2.65, 10.4], [3.3, 3.49, 2.81], [2.86, 8.78, 3.3], [0.19, 4.02, 3.3], [5.97, 6.98, 10.32], [9.15, 8.72, 6.64], [0.25, 4.22, 8.09], [6.55, 10.02, 9.86], [4.19, 1.01, 0.71], [4.6, 10.22, 5.5], [2.25, 8.07, 8.49], [7.11, 8.34, 2.69]], "O": [[8.65, 7.94, 1.82], [3.48, 7.94, 1.86], [1.71, 6.69, 9.54], [2.76, 2.37, 6.18], [4.22, 7.63, 10.02], [1.29, 10.71, 5.59], [0.49, 1.06, 2.96], [3.65, 10.52, 6.91], [7.48, 1.61, 3.63], [9.79, 3.04, 4.25], [6.78, 3.81, 4.98], [5.77, 6.28, 6.08], [10.49, 4.93, 6.41], [4.47, 4.28, 7.69], [0.61, 3.35, 9.7], [2.98, 10.46, 1.32], [7.74, 6.16, 10.55], [5.99, 7.63, 1.54], [7.66, 9.44, 5.83], [3.16, 5.28, 2.54], [2.88, 7.4, 4.44], [8.14, 1.53, 6.32], [4.94, 10.16, 10.61], [9.47, 0.9, 9.5], [7.66, 10.12, 0.56], [9.54, 10.13, 7.59], [1.97, 4.56, 7.9], [2.88, 4.24, 10.54], [0.43, 5.74, 3.91], [1.05, 1.34, 0.24], [8.12, 7.37, 7.08], [3.21, 5.3, 5.52], [9.92, 5.51, 8.9], [9.87, 2.87, 7.62], [3.59, 1.69, 9.91], [2.3, 9.31, 9.79], [9.38, 0.08, 4.31], [6.94, 0.39, 8.61], [10.68, 9.95, 0.74], [8.38, 3.58, 10.2], [5.46, 5.65, 3.38], [5.83, 0.73, 5.25], [5.83, 5.94, 8.88], [6.78, 8.35, 9.5], [10.39, 6.17, 0.84], [4.5, 2.84, 3.81], [1.24, 9.37, 3.05], [5.0, 5.63, 0.44], [3.02, 2.35, 1.54], [5.69, 1.4, 1.49], [8.53, 5.46, 5.04], [1.39, 0.92, 8.26], [6.99, 9.99, 3.12], [9.84, 8.29, 9.83], [8.09, 5.15, 2.52], [5.11, 8.54, 5.75], [8.81, 1.4, 1.63], [10.21, 8.0, 5.44], [7.21, 7.39, 4.16], [0.86, 8.76, 7.77], [7.58, 4.45, 7.62], [10.6, 3.59, 1.7], [3.84, 10.08, 3.92], [1.85, 3.7, 3.85], [3.38, 7.15, 7.52]], "Zr": [[8.74, 3.58, 6.09], [0.34, 10.24, 9.22], [9.77, 2.43, 0.12], [3.64, 5.53, 9.34]]}}, "density": {"method": "The volume that VASP's r²SCAN+rVV10 gave after the learned potential's quench.", "known_error": "It was 4% from the measured density (root mean square) in 45 oxide glasses and dense films.", "g_per_cm3": 4.01}, "thermal_conductivity": {"method": "Calculated by the harmonic theory of Allen and Feldman, in r²SCAN+rVV10 without spin, by our plane-wave PAW DFT code. That relaxed the cell's atoms again at its volume, to 0.003 eV/Å, and found its force constants by perturbation theory, at 500 eV and Γ. They were interpolated to 4×4×4 wavevectors, with the long-ranged forces of the Born charges. A mode's diffusivity sums its couplings to the others by the heat flux, and we gave that sum's delta function a Gaussian's standard deviation of 1.3 meV, which is four spacings of the lower half of the modes. The modes have Bose–Einstein statistics, and the structure is frozen at every temperature. Anharmonicity, the long free paths of sound waves, any electrons' heat and a film's interfaces are left out.", "known_error": "It usually reads low, and it failed its check on films. For about 55 bulk oxide glasses at room temperature, it gave a median 0.8 of the measured value, and 0.65 to 1.1 for eight in ten. About a quarter of those were measured as diffusivities, which we multiplied by our own heat capacities. For 19 oxide and nitride films the median was 0.8 too, but that range was 0.5 to 1.6, and it predicted the changes between one laboratory's films no better than assuming none. In–Zn and In–Ga–Zn oxides read 0.45 to 0.75, and no oxide of Hf or Zr could be checked. Other temperatures are nearly unchecked, and the cold values can be much lower still, as Si₃N₄'s was at 100 K.", "cautions": ["Some of these results are doubtful; see the notes after them."], "at_300_k_w_per_m_k": 0.92, "along_x_y_and_z_at_300_k_w_per_m_k": [0.961, 0.935, 0.864], "by_temperature_w_per_m_k": {"100 K": 0.431, "150 K": 0.615, "200 K": 0.749, "250 K": 0.847, "300 K": 0.92, "400 K": 1.01, "500 K": 1.07, "600 K": 1.1}, "notes_on_the_results": {"cautions": ["In this cell, some interpolated modes away from Γ are imaginary, and are left out."]}}, "dielectric_response": {"method": "Perturbation theory in r²SCAN+rVV10 by our DFT code, on a shifted 2×2×2 mesh, with the ions' part from the harmonic modes at Γ. One soft mode can dominate that part in a cell.", "known_error": "These weren't themselves checked against measurements. In 356 oxide cells both constants were a median 2% above those of a method in VASP, whose static constant erred by about 25% against measured oxides. That one was 1.6 to 1.8 times too high for five of nine films with much La or Zr, and only 0.4 to 0.6 of the four highest measured constants, those of Nb₂O₅, SrTa₂O₆, LaLuO₃ and a bismuth borate.", "electronic_dielectric_constant": 3.13, "static_dielectric_constant": 9.44, "mean_born_charges_e": {"Al": 2.89, "Ge": 3.43, "O": -1.88, "Zr": 4.65}}, "run_times": ["r²SCAN+rVV10 relaxation, perturbation theory with a field and Allen–Feldman sums in our DFT code (102 atoms): 589 s on 16 vCPUs (AMD EPYC)."]}